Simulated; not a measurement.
{"formula": "Ti3MnFe4", "space_group": "P4/mmm", "property": "magnetocrystalline anisotropy and orbital moments", "method": {"name": "r²SCAN with spin–orbit coupling, in the projected form, by second variation, summed by tetrahedra", "program": "dft", "known_error": "On 20 ferromagnetic metals in our tests, given their measured structures and orders, it had the measured easy direction for 16 and the anisotropy constant within a factor of two for 10, but another order can reverse its sign. r²SCAN has no unique form for spins that can tilt. On 60 random magnets with small cells, in the DFT code but with smearing, older PAW data and coarser k-meshes, the spin–orbit part in its multicollinear form, which we trust less, differed from the projected form's by a median of 21%, and had the other sign for 6. In the projected form, second variation came within 10% of self-consistent runs for 56 of the 58 of those that had both."}, "notes": ["The anisotropy field is 2K/M, the magnetic hardness is √(K/μ₀M²), and the bound on the energy product is for a coercivity as large as that field.", "The anisotropy is for 0 K, and includes the dipolar energy. We haven't tested the orbital moments against measurements.", "An element's sites are numbered as they come in the structure.", "The remaining notes are on the crystal's structure and ground state.", "r²SCAN puts the magnetic metals Cr, Fe and Co too low in energy beside many of their compounds, so one that has been made can seem unstable, most of all where that element is among its competing phases.", "r²SCAN can give a metal moments that are too large, or that the real one lacks, and can choose the wrong order."], "caution": "The crystal's structure or ground state is in some doubt; see the notes after the results.", "structure": {"cell": {"a": 3.083, "c": 11.391}, "sites": [["Ti", "1a", 0, 0, 0], ["Ti", "2g", 0, 0, 0.2565], ["Mn", "1b", 0, 0, 0.5], ["Fe", "2h", 0.5, 0.5, 0.1292], ["Fe", "2h", 0.5, 0.5, 0.3857]], "relaxed_in": "r²SCAN", "starting_structure": "a calculated one from the Alexandria database"}, "values": {"anisotropy_constant_MJ_per_m3": 0.92, "anisotropy_energy_meV_per_magnetic_atom": 0.12, "easy_axis": "c", "direction_is_clear_of_the_k_point_error": true, "anisotropy_field_T": 2.6, "magnetic_hardness_parameter": 1.23, "bound_on_the_energy_product_kJ_per_m3": 151, "spin_magnetisation_T": 0.87, "orbital_moments_μB": {"spins along c": {"Ti1": -0.021, "Ti2": -0.021, "Mn": 0.006, "Fe1": 0.045, "Fe2": 0.045}, "spins along a": {"Ti1": -0.021, "Ti2": -0.019, "Mn": -0.001, "Fe1": 0.042, "Fe2": 0.046}}}, "ground_state": {"method": "r²SCAN", "program": "dft", "energy_above_hull_meV_per_atom": 108, "magnetic_order": "ferrimagnetic", "kind_of_order_is_decided_in_this_method": false}, "notes_on_the_results": {"notes": ["Spin–orbit coupling is added to the collinear state by second variation. In r²SCAN the spin moments within atomic spheres are Ti1 −0.92, Ti2 −0.92, Mn 3.34, Fe1 1.95, Fe2 2.61 μB. The magnetic atoms are taken to be those of Mn, Fe1 and Fe2.", "The easy axis is c. Spins at right angles to it, along a, cost 0.124 meV per magnetic atom more, so K = 0.92 MJ/m³, to within about 0.02 from the k-points and how they are summed.", "In meV per magnetic atom, the energy along a less that along c is made of +0.174 from spin–orbit coupling in second variation with smearing, +0.005 from removing the smearing and −0.055 from the dipolar fields between the atoms (without a sample's shape). Half the change in each element's spin–orbit energy is Ti +0.013, Mn +0.052, Fe +0.108. That splits what two elements cause together equally between them, and would add up to the first part if second order were exact.", "Orbital moments are means over a site's atoms, projected on orthogonalised (Löwdin) atomic orbitals, in second variation, and positive where parallel to the atom's spin.", "The dipolar part is summed over the spin density of the run without spin–orbit coupling. It leaves out each atom's field on itself, taking an atom to be all the points that lie nearest to it. With touching spheres as the atoms, it would be −0.054 meV per magnetic atom, in place of −0.055.", "In its projected form, r²SCAN sees the spin density only along the direction that is being tested, so a tilt of the spins away from that direction has no exchange field.", "The finest k-mesh has 3,456 points. The directions' energies are summed on it by tetrahedra, which have no smearing but converge more slowly with the k-mesh. The density, the spin and orbital moments and the elements' shares have a Gaussian smearing of 0.1 eV. The PAW data and the cutoff, of 561 eV, are the defaults of the DFT code.", "The remaining notes are on the crystal's structure and ground state.", "The magnetic order is undecided, since the lowest states are too close to rank with confidence."]}, "run_times": {"this_property": ["r²SCAN single point (8 atoms, 432 k-points, spin-polarised): 36 s on 4 vCPUs (Intel Xeon).", "NumPy and SciPy, dipolar sum over the spin density: 6 s on 4 vCPUs (Intel Xeon).", "r²SCAN single point with force-theorem magnetic anisotropy, continued from the converged state (8 atoms, 432 k-points, 3,456-point k-mesh for the non-self-consistent bands, spin-polarised): 4.3 min on 4 vCPUs (Intel Xeon).", "Together these used 20 vCPU-minutes."]}}